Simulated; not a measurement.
{"material": "β-In₀.₅Ga₁.₅O₃/β-AlIn₀.₅Ga₀.₅O₃ on β-In₀.₅Ga₁.₅O₃(001)", "family": "junctions of β-Ga₂O₃'s alloys", "design": {"substrate": "beta-In0.5Ga1.5O3", "face": "001", "first": "beta-In0.5Ga1.5O3", "second": "beta-AlIn0.5Ga0.5O3"}, "junction": "β-In₀.₅Ga₁.₅O₃/β-AlIn₀.₅Ga₀.₅O₃ on β-In₀.₅Ga₁.₅O₃(001)", "structure": "β-gallia", "substrate": "β-In₀.₅Ga₁.₅O₃", "face": "(001)", "method": {"program": "dft", "version": "0.2.0 for most permittivities and relaxations of superlattices", "settings": "PAW at 520 eV. Each layer is relaxed in r²SCAN as a strained bulk crystal. Its band edges are those of a dielectric-dependent hybrid, which is PBE0 with its share of exact exchange set once to the inverse of the layer's electronic permittivity in r²SCAN. r²SCAN adds the shifts from a finer k-mesh and from spin–orbit coupling. The potentials at the atoms of an r²SCAN superlattice line up the two layers, whose middles are held while the interfaces relax, and the barriers are the mean of its two interfaces'."}, "check_against_measurements": {"summary": "The barrier for electrons was compared with 10 measured junctions of β-(Al,Ga)₂O₃ on β-Ga₂O₃ (Bhuiyan et al., 2020, 2021 and 2023; Wakabayashi et al., 2018), each a valence offset from photoemission plus measured gaps, with up to 52% Al, which was rounded to eighths. Its mean error was 0.07 eV in a value and 0.12 eV in a change between two junctions, but nine of the ten come from one laboratory and are uncertain by 0.15 to 0.2 eV, and four are on (100), which isn't offered here since its calculated value depends by up to 0.2 eV on where the alloy's cell is cut. The barrier for holes, on which the type of alignment rests, failed its check, and the face's effect, alloys with In or more Al, other substrates and the gaps are unchecked.", "properties": {"barrier for electrons": {"bar": "met", "least_change_taken_as_resolved": "0.2 eV"}}, "failed": {"barrier for holes": "an error in a change of 0.133 eV, against a bar of 0.06 and 0.125 for predicting no change"}}, "warnings": "An alloy is one small ordered cell, the interfaces are undoped, and the atoms don't vibrate. Whether a layer could be grown, or would relax its strain, separate or take another structure, is untested.", "definitions": "The barrier for electrons is the second layer's conduction edge less the first's, and that for holes is the first's valence edge less the second's. Of the four methods, the last is the result, and the only one that the check against measurements speaks of. The substrate only sets the lattice in the plane. Strain is positive under tension, against a lattice that in an alloy is interpolated linearly between calculated ones.", "barriers_from_the_first_layer_into_the_second_eV": {"r²SCAN": {"electrons": 0.341, "holes": 0.001}, "HSE06": {"electrons": 0.274, "holes": 0.015}, "dielectric-dependent hybrid": {"electrons": 0.373, "holes": 0.212}, "that hybrid with spin–orbit coupling": {"electrons": 0.373, "holes": 0.212}}, "calculated_alignment": "straddling (type I)", "layers": [{"material": "β-In₀.₅Ga₁.₅O₃", "is_an_ordered_model_of_an_alloy": true, "strains_along_the_cell_vectors_in_the_plane_percent": [0.0, 0.0], "principal_strains_in_the_plane_percent": [-0.0, -0.0], "strain_along_the_growth_percent": 0.23, "mean_bonds_A": {"In–O": 2.15, "Ga–O": 2.029, "Ga–O in tetrahedra": 1.851}, "electronic_permittivity_r2scan": 3.85, "share_of_exact_exchange": 0.26, "orbitals_of_the_edges_r2scan": {"valence": {"O 2p": 0.986, "Ga 3d": 0.011}, "conduction": {"O 2s": 0.296, "O 2p": 0.023, "In 5s": 0.194, "Ga 4s": 0.473, "Ga 4p": 0.011}}, "gap_eV": {"r²SCAN": 2.483, "HSE06": 3.593, "dielectric-dependent hybrid": 4.402, "that hybrid with spin–orbit coupling": 4.404}, "structure_before_relaxing_A": {"symbols": ["O", "O", "O", "O", "O", "O", "O", "O", "O", "O", "O", "O", "In", "Ga", "In", "Ga", "Ga", "Ga", "Ga", "Ga"], "cell": [[12.618, 0.0, 0.0], [0.0, 3.133, 0.0], [-1.314062, 0.0, 5.766163]], "positions": [[1.937423, 0.0, 0.634278], [8.246423, 1.5665, 0.634278], [5.920814, 0.0, 1.481904], [12.229814, 1.5665, 1.481904], [9.860841, 0.0, 2.519813], [3.551841, 1.5665, 2.519813], [1.443097, 0.0, 3.24635], [7.752097, 1.5665, 3.24635], [5.383124, 0.0, 4.284259], [-0.925876, 1.5665, 4.284259], [9.366514, 0.0, 5.131885], [3.057514, 1.5665, 5.131885], [7.915264, 0.0, 1.810575], [1.606264, 1.5665, 1.810575], [3.388673, 0.0, 3.955588], [9.697673, 1.5665, 3.955588], [11.212997, 0.0, 1.182063], [4.903997, 1.5665, 1.182063], [0.09094, 0.0, 4.5841], [6.39994, 1.5665, 4.5841]]}, "structure_after_relaxing_A": {"symbols": ["O", "O", "O", "O", "O", "O", "O", "O", "O", "O", "O", "O", "In", "Ga", "In", "Ga", "Ga", "Ga", "Ga", "Ga"], "cell": [[12.618, 0.0, 0.0], [0.0, 3.133, 0.0], [-1.318076, 0.0, 5.779317]], "positions": [[1.802547, 0.0, 0.587961], [8.313802, 1.5665, 0.564808], [5.789224, 0.0, 1.472639], [12.201341, 1.5665, 1.461822], [9.989844, 0.0, 2.61009], [3.438761, 1.5665, 2.374961], [1.310081, -0.0, 3.169227], [7.861164, 1.5665, 3.404355], [5.5107, 0.0, 4.306678], [-0.901416, 1.5665, 4.317494], [9.497378, 0.0, 5.191356], [2.986123, 1.5665, 5.214509], [7.916397, 0.0, 1.885526], [1.490235, 1.5665, 1.733614], [3.383527, 0.0, 3.893791], [9.80969, 1.5665, 4.045702], [11.250658, 0.0, 1.216442], [4.843946, 1.5665, 1.159934], [0.049266, 0.0, 4.562875], [6.455978, 1.5665, 4.619383]]}}, {"material": "β-AlIn₀.₅Ga₀.₅O₃", "is_an_ordered_model_of_an_alloy": true, "strains_along_the_cell_vectors_in_the_plane_percent": [1.8, 2.12], "principal_strains_in_the_plane_percent": [1.8, 2.12], "strain_along_the_growth_percent": -0.64, "mean_bonds_A": {"In–O": 2.156, "Al–O": 2.0, "Al–O in tetrahedra": 1.803, "Ga–O in tetrahedra": 1.848}, "electronic_permittivity_r2scan": 3.46, "share_of_exact_exchange": 0.289, "orbitals_of_the_edges_r2scan": {"valence": {"O 2p": 0.968, "Al 3p": 0.02}, "conduction": {"O 2s": 0.26, "O 2p": 0.125, "In 5s": 0.237, "In 5p": 0.018, "Al 3s": 0.108, "Al 3p": 0.011, "Ga 4s": 0.236, "Ga 4p": 0.005}}, "gap_eV": {"r²SCAN": 2.826, "HSE06": 3.883, "dielectric-dependent hybrid": 4.987, "that hybrid with spin–orbit coupling": 4.989}, "structure_before_relaxing_A": {"symbols": ["O", "O", "O", "O", "O", "O", "O", "O", "O", "O", "O", "O", "In", "Al", "In", "Al", "Al", "Ga", "Al", "Ga"], "cell": [[12.618, 0.0, 0.0], [0.0, 3.133, 0.0], [-1.289637, 0.0, 5.60522]], "positions": [[1.94011, 0.0, 0.616574], [8.24911, 1.5665, 0.616574], [5.927091, 0.0, 1.440542], [12.236091, 1.5665, 1.440542], [9.871515, 0.0, 2.449481], [3.562515, 1.5665, 2.449481], [1.456848, 0.0, 3.155739], [7.765848, 1.5665, 3.155739], [5.401272, 0.0, 4.164679], [-0.907728, 1.5665, 4.164679], [9.388253, 0.0, 4.988646], [3.079253, 1.5665, 4.988646], [7.922934, 0.0, 1.760039], [1.613934, 1.5665, 1.760039], [3.405429, 0.0, 3.845181], [9.714429, 1.5665, 3.845181], [11.218004, 0.0, 1.14907], [4.909004, 1.5665, 1.14907], [0.110359, 0.0, 4.45615], [6.419359, 1.5665, 4.45615]]}, "structure_after_relaxing_A": {"symbols": ["O", "O", "O", "O", "O", "O", "O", "O", "O", "O", "O", "O", "In", "Al", "In", "Al", "Al", "Ga", "Al", "Ga"], "cell": [[12.618, 0.0, 0.0], [0.0, 3.133, 0.0], [-1.287654, 0.0, 5.634736]], "positions": [[1.666596, -0.0, 0.549584], [8.323105, 1.5665, 0.558424], [5.813271, -0.0, 1.461644], [12.188601, 1.5665, 1.423587], [10.099152, 0.0, 2.54377], [3.337561, 1.5665, 2.241831], [1.231194, -0.0, 3.090966], [7.992784, 1.5665, 3.392906], [5.517075, 0.0, 4.173092], [-0.858255, 1.5665, 4.211149], [9.66375, 0.0, 5.085152], [3.007241, 1.5665, 5.076313], [7.995257, 0.0, 1.874735], [1.42069, 1.5665, 1.655344], [3.335089, -0.0, 3.760001], [9.909656, 1.5665, 3.979392], [11.332673, 0.0, 1.201416], [4.859776, 1.5665, 1.151761], [-0.002327, -0.0, 4.43332], [6.47057, 1.5665, 4.482975]]}}], "superlattice": {"thicknesses_A": {"β-AlIn₀.₅Ga₀.₅O₃": 14.1, "β-In₀.₅Ga₁.₅O₃": 14.4}, "atoms_held": [1, 4, 7, 10, 13, 16, 19, 21, 23, 25, 26, 28, 31, 34, 37, 39, 41, 44, 46, 48, 51, 53, 54, 56, 58, 60, 63, 66, 69, 72, 75, 78, 80, 82, 85, 88, 91, 93, 95, 98], "structure_before_relaxing_A": {"symbols": ["O", "O", "O", "O", "O", "O", "O", "O", "O", "O", "O", "O", "O", "O", "O", "O", "O", "O", "O", "O", "O", "O", "O", "O", "O", "O", "O", "O", "O", "O", "In", "In", "In", "Al", "Al", "Al", "In", "In", "Al", "Al", "Al", "Al", "Al", "Ga", "Ga", "Ga", "Al", "Al", "Ga", "Ga", "O", "O", "O", "O", "O", "O", "O", "O", "O", "O", "O", "O", "O", "O", "O", "O", "O", "O", "O", "O", "O", "O", "O", "O", "O", "O", "O", "O", "O", "O", "In", "In", "Ga", "Ga", "In", "In", "In", "Ga", "Ga", "Ga", "Ga", "Ga", "Ga", "Ga", "Ga", "Ga", "Ga", "Ga", "Ga", "Ga"], "cell": [[12.618, 0.0, 0.0], [0.0, 3.133, 0.0], [6.103675, 0.0, 28.535132]], "positions": [[1.666596, 0.0, 0.549584], [12.996942, 0.0, 6.18432], [11.709288, 0.0, 11.819056], [8.323105, 1.5665, 0.558424], [7.035451, 1.5665, 6.19316], [5.747797, 1.5665, 11.827896], [5.813271, 0.0, 1.461644], [4.525617, 0.0, 7.09638], [3.237963, 0.0, 12.731116], [12.188601, 1.5665, 1.423587], [10.900947, 1.5665, 7.058323], [9.613293, 1.5665, 12.693059], [10.099152, 0.0, 2.54377], [8.811498, 0.0, 8.178506], [7.523844, 0.0, 13.813242], [3.337561, 1.5665, 2.241831], [2.049907, 1.5665, 7.876567], [13.380253, 1.5665, 13.511303], [1.231194, 0.0, 3.090966], [12.56154, 0.0, 8.725702], [7.992784, 1.5665, 3.392906], [6.70513, 1.5665, 9.027642], [5.517075, 0.0, 4.173092], [4.229421, 0.0, 9.807828], [11.759745, 1.5665, 4.211149], [10.472091, 1.5665, 9.845885], [9.66375, 0.0, 5.085152], [8.376096, 0.0, 10.719888], [3.007241, 1.5665, 5.076313], [14.337587, 1.5665, 10.711049], [7.995257, 0.0, 1.874735], [6.707603, 0.0, 7.509471], [5.419949, 0.0, 13.144207], [1.42069, 1.5665, 1.655344], [12.751036, 1.5665, 7.29008], [11.463382, 1.5665, 12.924816], [3.335089, 0.0, 3.760001], [2.047435, 0.0, 9.394737], [9.909656, 1.5665, 3.979392], [8.622002, 1.5665, 9.614128], [11.332673, 0.0, 1.201416], [10.045019, 0.0, 6.836152], [8.757365, 0.0, 12.470888], [4.859776, 1.5665, 1.151761], [3.572122, 1.5665, 6.786497], [14.902468, 1.5665, 12.421233], [12.615673, 0.0, 4.43332], [11.328019, 0.0, 10.068056], [6.47057, 1.5665, 4.482975], [5.182916, 1.5665, 10.117711], [10.542374, 0.0, 17.56446], [9.224298, 0.0, 23.343777], [4.435629, 1.5665, 17.541307], [15.735553, 1.5665, 23.320624], [14.529051, 0.0, 18.449138], [13.210975, 0.0, 24.228455], [8.323168, 1.5665, 18.438321], [7.005092, 1.5665, 24.217638], [6.111671, 0.0, 19.586589], [17.411595, 0.0, 25.365906], [12.178588, 1.5665, 19.35146], [10.860512, 1.5665, 25.130777], [11.367984, 0.0, 14.366409], [10.049908, 0.0, 20.145726], [8.731832, 0.0, 25.925043], [5.301067, 1.5665, 14.601537], [16.600991, 1.5665, 20.380854], [15.282915, 1.5665, 26.160171], [15.568603, 0.0, 15.50386], [14.250527, 0.0, 21.283177], [12.932451, 0.0, 27.062494], [9.156487, 1.5665, 15.514676], [7.838411, 1.5665, 21.293993], [6.520335, 1.5665, 27.07331], [6.937281, 0.0, 16.388538], [5.619205, 0.0, 22.167855], [16.919129, 0.0, 27.947172], [13.044026, 1.5665, 16.411691], [11.72595, 1.5665, 22.191008], [10.407874, 1.5665, 27.970325], [4.038224, 0.0, 18.862025], [15.338148, 0.0, 24.641342], [10.230062, 1.5665, 18.710113], [8.911986, 1.5665, 24.48943], [13.44143, 0.0, 15.090973], [12.123354, 0.0, 20.87029], [10.805278, 0.0, 26.649607], [7.249593, 1.5665, 15.242884], [5.931517, 1.5665, 21.022201], [17.231441, 1.5665, 26.801518], [7.372485, 0.0, 18.192941], [6.054409, 0.0, 23.972258], [13.583773, 1.5665, 18.136433], [12.265697, 1.5665, 23.91575], [10.107169, 0.0, 15.760057], [8.789093, 0.0, 21.539374], [7.471017, 0.0, 27.318691], [3.895881, 1.5665, 15.816565], [15.195805, 1.5665, 21.595882], [13.877729, 1.5665, 27.375199]]}, "structure_after_relaxing_A": {"symbols": ["O", "O", "O", "O", "O", "O", "O", "O", "O", "O", "O", "O", "O", "O", "O", "O", "O", "O", "O", "O", "O", "O", "O", "O", "O", "O", "O", "O", "O", "O", "In", "In", "In", "Al", "Al", "Al", "In", "In", "Al", "Al", "Al", "Al", "Al", "Ga", "Ga", "Ga", "Al", "Al", "Ga", "Ga", "O", "O", "O", "O", "O", "O", "O", "O", "O", "O", "O", "O", "O", "O", "O", "O", "O", "O", "O", "O", "O", "O", "O", "O", "O", "O", "O", "O", "O", "O", "In", "In", "Ga", "Ga", "In", "In", "In", "Ga", "Ga", "Ga", "Ga", "Ga", "Ga", "Ga", "Ga", "Ga", "Ga", "Ga", "Ga", "Ga"], "cell": [[12.618, 0.0, 0.0], [0.0, 3.133, 0.0], [6.103675, 0.0, 28.535132]], "positions": [[1.701538, -0.0, 0.608282], [12.996942, 0.0, 6.18432], [11.722208, 0.0, 11.814588], [8.310544, 1.5665, 0.532604], [7.035451, 1.5665, 6.19316], [5.732922, 1.5665, 11.824511], [5.801347, 0.0, 1.442042], [4.525617, 0.0, 7.09638], [3.207598, -0.0, 12.743812], [12.191636, 1.5665, 1.408032], [10.900947, 1.5665, 7.058323], [9.621899, 1.5665, 12.717834], [10.09385, -0.0, 2.542419], [8.811498, 0.0, 8.178506], [7.488258, -0.0, 13.780089], [3.34584, 1.5665, 2.253007], [2.049907, 1.5665, 7.876567], [13.388589, 1.5665, 13.542664], [1.232485, -0.0, 3.100022], [12.56154, 0.0, 8.725702], [7.987772, 1.5665, 3.380559], [6.70513, 1.5665, 9.027642], [5.521878, 0.0, 4.171547], [4.229421, 0.0, 9.807828], [11.759204, 1.5665, 4.204297], [10.472091, 1.5665, 9.845885], [9.66375, 0.0, 5.085152], [8.384443, 0.0, 10.723675], [3.007241, 1.5665, 5.076313], [14.332134, 1.5665, 10.711437], [7.986733, 0.0, 1.854003], [6.707603, 0.0, 7.509471], [5.371522, -0.0, 13.132556], [1.423123, 1.5665, 1.688983], [12.751036, 1.5665, 7.29008], [11.485677, 1.5665, 12.926518], [3.350476, 0.0, 3.763077], [2.047435, 0.0, 9.394737], [9.903931, 1.5665, 3.975396], [8.622002, 1.5665, 9.614128], [11.325704, -0.0, 1.203753], [10.045019, 0.0, 6.836152], [8.76246, 0.0, 12.476155], [4.844495, 1.5665, 1.126744], [3.572122, 1.5665, 6.786497], [14.882537, 1.5665, 12.427483], [12.615673, 0.0, 4.43332], [11.329232, 0.0, 10.066625], [6.47057, 1.5665, 4.482975], [5.181011, 1.5665, 10.114498], [10.553506, 0.0, 17.56891], [9.224298, 0.0, 23.343777], [4.427903, 1.5665, 17.540818], [15.735553, 1.5665, 23.320624], [14.529051, 0.0, 18.449138], [13.216072, 0.0, 24.230101], [8.323168, 1.5665, 18.438321], [7.004768, 1.5665, 24.205526], [6.111671, 0.0, 19.586589], [17.412905, -0.0, 25.374409], [12.178588, 1.5665, 19.35146], [10.856198, 1.5665, 25.120048], [11.330079, -0.0, 14.330617], [10.049908, 0.0, 20.145726], [8.725978, -0.0, 25.920442], [5.308472, 1.5665, 14.634373], [16.600991, 1.5665, 20.380854], [15.294197, 1.5665, 26.17313], [15.536602, -0.0, 15.512316], [14.250527, 0.0, 21.283177], [12.919565, 0.0, 27.043656], [9.166652, 1.5665, 15.544949], [7.838411, 1.5665, 21.293993], [6.526801, 1.5665, 27.04314], [6.951478, 0.0, 16.382411], [5.619205, 0.0, 22.167855], [16.97451, 0.0, 28.007233], [13.027763, 1.5665, 16.406591], [11.72595, 1.5665, 22.191008], [10.390839, 1.5665, 27.946164], [4.038224, 0.0, 18.862025], [15.352229, 0.0, 24.644568], [10.230062, 1.5665, 18.710113], [8.904508, 1.5665, 24.484813], [13.395982, -0.0, 15.076987], [12.123354, 0.0, 20.87029], [10.795036, 0.0, 26.629496], [7.275004, 1.5665, 15.240902], [5.931517, 1.5665, 21.022201], [17.236142, 1.5665, 26.835367], [7.373648, 0.0, 18.19026], [6.054409, 0.0, 23.972258], [13.581116, 1.5665, 18.132374], [12.265697, 1.5665, 23.91575], [10.116555, 0.0, 15.765674], [8.789093, 0.0, 21.539374], [7.464799, -0.0, 27.318344], [3.873584, 1.5665, 15.822387], [15.195805, 1.5665, 21.595882], [13.861174, 1.5665, 27.350036]]}}, "run_times": ["r²SCAN relaxation of a strained layer in the DFT code, 2 runs (20 atoms): 33 to 50 s each on 16 vCPUs (AMD EPYC, Intel Xeon).", "r²SCAN bands and permittivity of a strained layer in the DFT code, 2 runs (20 atoms): 84 to 118 s each on 16 vCPUs (AMD EPYC, Intel Xeon).", "r²SCAN, HSE06, dielectric-dependent hybrid and spin–orbit levels of a strained layer in the DFT code, 2 runs (20 atoms): 56 to 65 s each on 16 vCPUs (AMD EPYC).", "r²SCAN relaxation of the superlattice (100 atoms): 86 s on 16 vCPUs (AMD EPYC)."]}